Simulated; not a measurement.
{"formula": "C12H8FeN10", "space_group": "C2/m", "property": "effective masses", "method": {"name": "r²SCAN+rVV10 without spin–orbit coupling or phonons, as the bare bands' conductivity masses, averaged over each edge's carriers at 300 K", "program": "The DFT code and BoltzTraP2 26.3.1"}, "notes": ["A carrier's mass is the harmonic mean over directions.", "The distance to the next band is the least at one k-point, among the states within 0.1 eV of the edge.", "Values are capped at 50 mₑ. A heavier mass is only rough, and the interpolation's noise can make it far too light.", "Coordinates of k are in the reciprocal axes of the conventional cell.", "The remaining notes are on the crystal's structure and ground state.", "The gap in r²SCAN+rVV10 is typically 20 to 30% too narrow, by our tests."], "caution": "Some of these results are doubtful; see the notes after them.", "structure": {"cell": {"a": 16.373, "b": 7.068, "c": 6.186, "beta": 106.56}, "sites": [["Fe", "2a", 0, 0, 0], ["C", "4i", 0.1249, 0, 0.7529], ["C", "4i", 0.2048, 0, 0.7173], ["C", "4i", 0.2586, 0, 0.1149], ["C", "4i", 0.2746, 0, 0.9059], ["C", "8j", 0.0541, 0.3427, 0.3058], ["N", "4i", 0.114, 0, 0.9596], ["N", "4i", 0.1809, 0, 0.1418], ["N", "4i", 0.4187, 0, 0.5894], ["N", "8j", 0.0336, 0.1967, 0.2207], ["H", "4i", 0.0673, 0, 0.6141], ["H", "4i", 0.2092, 0, 0.5454], ["H", "4i", 0.3101, 0, 0.2708], ["H", "4i", 0.3393, 0, 0.895]], "relaxed_in": "r²SCAN+rVV10", "starting_structure": "a measured one from the Crystallography Open Database"}, "values": {"electron_mass_mₑ": 5.9, "electron_masses_by_direction_mₑ": {"at 10° from a": 3.0, "at 10° from the normal to the ab plane": 8.2, "along b": 20}, "electron_density_of_states_mass_mₑ": 6.8, "effective_density_of_conduction_states_at_300_K_per_cm3": 4.4e+20, "conduction_bottom_at": "Γ", "distance_to_the_next_conduction_band_eV": 0.18, "hole_mass_mₑ": 2.0, "hole_masses_by_direction_mₑ": {"along b": 0.71, "along c": 13, "normal to the bc plane": "over 50"}, "hole_density_of_states_mass_mₑ": 5.4, "effective_density_of_valence_states_at_300_K_per_cm3": 3.1e+20, "valence_top_at": "zone-boundary point k = (0, 0, 0.5)", "distance_to_the_next_valence_band_eV": 0.18}, "ground_state": {"method": "r²SCAN+rVV10", "program": "dft", "energy_above_hull_meV_per_atom": 322, "magnetic_order": "none"}, "notes_on_the_results": {"notes": ["Holes, whose edge lies at the zone-boundary point k = (0, 0, 0.5): 0.71 mₑ along b, 13.1 along c and 720 normal to the bc plane, with a harmonic mean of 2.02. Their density-of-states mass, with all bands and valleys, is 5.40 mₑ. At the edge's own wavevector, the next band lies 0.27 eV lower. Among the states within 0.1 eV of the edge, that vertical distance falls to about 0.18 eV.", "HSE06 puts the valence top at zone-boundary point k = (0.5, 0.5, 0), so the holes' masses may differ from these.", "The gap of these bands, 1.59 eV, is well under HSE06's with spin–orbit coupling, 2.90, but HSE06 can overstate the gaps of such compounds, so either may be the nearer.", "The remaining notes are on the crystal's structure and ground state.", "Its volume ends 12% smaller than in the measured structure from which it began. The calculation leaves out thermal and zero-point expansion.", "An atom of Fe has a shortest bond of 1.92 Å, against 2.15 in the starting structure. So it may have ended in a lower spin state than the real crystal's, and then the structure, moments and gap aren't the real one's."], "on_the_method": {"known_error": "We have no test on bands as narrow as its electrons', whose masses depend strongly on the functional, and whose real carriers often hop as small polarons."}}, "run_times": {"this_property": ["r²SCAN+rVV10 single point with band energies, 5 runs (31 atoms, 32 k-points): from 9 s (bands at 48 k-points) to 28 s (bands at 253 k-points) on 16 vCPUs (AMD EPYC), summing to 1.9 min.", "BoltzTraP2, band interpolation and Boltzmann transport (31 atoms, 5 bands, 548 irreducible k-points): 5 s on 4 vCPUs (Intel Xeon).", "Together these used 30 vCPU-minutes."]}}